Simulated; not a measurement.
{"material": "amorphous SiO₂/largely crystalline HfO₂ with an oxide layer of 50% Nb and 50% Tl", "family": "dipole layers between amorphous silica and largely crystalline hafnia", "design": {"dopant": "Nb", "codopant": "Tl", "share": 50}, "added_cations_1e14_per_cm2": {"Nb": 3.63, "Tl": 3.63}, "method": "Learned potentials made this structure. NEP89 quenched the two films, and PET-MAD relaxed them, and then, with every mass set to 25 u, melted the middle of the stack at 5000 K, held it at 3200 K for 4.5 ps, cooled it to 1400 K in 9 ps and then to 100 K, and relaxed it. r²SCAN at 500 eV (PAW, Γ point, dipole correction) then relaxed it for up to 12 steps, towards 0.12 eV/Å. Atoms tagged 0 stayed where the potentials put them, and those tagged 2 moved as one body. The undoped stacks' and crystalline oxides' values were calculated beforehand in the DFT code, with the same PAW files. A threshold shift is the vacuum step of a blank, which is the same stack with a layer of HfO₂, less this stack's.", "check_against_measurements": "This method missed its check: for six elements, differences between mean shifts were 0.32 V off, where 0.25 was allowed and predicting no change gives 0.44. That supports a large change's direction, and not its size. The other quantities are unchecked. No measured shift was compared for Nb. No measured shift was compared for Tl.", "limits": "There is no silicon channel, gate metal or fixed charge, and the layer was put at the interface by hand. The potentials have no explicit long-range electrostatics. PET-MAD's energies favour large dipoles more than r²SCAN's do, so it probably exaggerates differences between layers. The slab's free faces can set its gap. The melt's height is fixed by an assumed volume for each oxide, which the added thickness mostly repeats.", "note": "This is one small glass. Its step scatters from glass to glass by 0.6 to 1.2 V, depending on the layer, so only the mean of many is a prediction. A state's shares are as the DFT code divides it among the atoms, and another division would give other shares.", "zero_of_the_shifts": "The blank only adds HfO₂ to HfO₂, which should shift nothing, yet its vacuum step lies 0.26 ± 0.05 V from that of the stack with no layer, for an unknown cause. So the zero of these shifts is unsure by about that much, and those from the blank were mostly more negative than the measured ones.", "threshold_shift_of_all_cells_V": {"mean": -0.577, "standard_error": 0.077, "cells": 125, "mean_from_the_stack_with_no_layer": -0.313}, "r2SCAN": {"vacuum_step_hafnia_less_silica_eV": -2.219, "slab_gap_eV": 2.448, "highest_filled_state_shares": {"O": 0.67, "Si": 0.04, "Hf": 0.0, "Nb": 0.0, "Tl": 0.28}, "lowest_empty_state_shares": {"O": 0.31, "Si": 0.01, "Hf": 0.01, "Nb": 0.65, "Tl": 0.01}, "threshold_shift_V": 0.443, "largest_force_left_eV_per_angstrom": 0.112, "dopants": {"Nb": {"effective_coordination_number": 4.71, "oxygen_bond_angstrom": 1.914, "share_of_its_oxygens_on_Si": 0.29, "share_of_its_oxygens_on_Hf": 0.53}, "Tl": {"effective_coordination_number": 5.32, "oxygen_bond_angstrom": 2.735, "share_of_its_oxygens_on_Si": 0.23, "share_of_its_oxygens_on_Hf": 0.68}}, "Si_O_Si_bridges": 43, "oxygens_on_one_Si": 10, "O_O_bonds": 0}, "structure_from_the_learned_potentials": {"cell_angstrom": [10.5, 10.5, 30.0], "elements": "O O Si O Si Si Si O O O O Si O O O O O O O Si O Si O Si O Si Si O O Si O Si O O O O O Si O O Si O Si Si O O Si O O O O Si Si O O O Si O Si O O O O O O O O Si O Si Si O O O O O Hf O O Hf Hf Hf O O Hf O O O O O Hf O O Hf Hf Hf Hf O O O O O Hf O Hf O O O Hf O O O O O O O Hf Hf Hf Hf Hf O Hf Hf O O O O O O Hf O O Hf O O O Hf O O Hf O O O O O Nb Nb Tl O O O O Tl O Tl O O O Nb O Nb Tl O", "tags": "10101110010010010110101010010010010000111011101000000100111001110110001011212111111121122221121212111121122121122222111111212111111121111221111111111111111111111111", "positions_angstrom": [[3.629, 1.521, 10.229], [4.858, 1.587, 7.78], [5.095, 7.013, 9.581], [4.294, 5.002, 6.858], [0.688, 3.788, 11.834], [3.433, 2.641, 11.42], [4.181, 6.082, 14.761], [9.667, 4.363, 6.263], [8.791, 8.791, 8.406], [2.079, 3.465, 11.094], [9.619, 6.216, 7.926], [8.195, 3.984, 6.884], [4.529, 6.276, 10.894], [8.882, 0.385, 5.312], [7.023, 5.058, 6.527], [10.024, 3.572, 10.712], [2.601, 3.229, 6.047], [3.302, 1.972, 12.881], [7.704, 2.467, 10.719], [2.325, 1.642, 6.148], [0.506, 7.626, 13.411], [7.65, 1.052, 6.157], [4.74, 7.602, 14.548], [9.894, 7.629, 8.662], [5.902, 10.352, 17.232], [5.708, 5.776, 7.115], [1.197, 8.036, 6.387], [8.831, 6.05, 13.104], [0.794, 8.129, 7.984], [0.125, 5.529, 6.832], [5.903, 8.378, 9.874], [8.999, 10.402, 8.412], [2.305, 1.253, 7.751], [2.836, 9.12, 13.794], [0.942, 1.291, 5.405], [7.701, 0.554, 7.709], [5.988, 5.991, 8.703], [3.509, 1.893, 8.658], [7.002, 10.37, 11.255], [8.98, 0.968, 12.536], [4.868, 5.169, 12.042], [0.524, 9.231, 5.534], [6.389, 8.881, 11.323], [4.444, 8.969, 13.724], [10.498, 5.592, 15.001], [8.339, 3.732, 8.48], [10.396, 6.104, 13.487], [3.242, 3.494, 8.667], [4.696, 9.592, 7.224], [5.389, 7.23, 6.454], [7.774, 2.646, 6.104], [4.857, 0.524, 6.522], [4.173, 8.086, 7.131], [7.997, 5.209, 10.668], [3.883, 7.493, 8.625], [3.593, 0.827, 5.539], [8.516, 3.769, 10.11], [5.044, 8.883, 12.235], [7.699, 6.127, 11.976], [1.544, 5.079, 7.492], [6.196, 0.616, 5.624], [0.638, 2.925, 13.214], [6.355, 5.454, 12.595], [10.132, 7.445, 10.219], [0.556, 6.672, 5.766], [9.194, 0.458, 9.919], [4.678, 3.689, 11.438], [10.387, 0.167, 5.892], [2.803, 8.039, 6.27], [2.924, 4.26, 7.262], [8.202, 0.961, 11.101], [10.269, 0.291, 7.502], [5.114, 2.712, 21.42], [8.532, 0.984, 21.929], [6.152, 4.526, 22.865], [7.545, 0.685, 15.077], [1.877, 6.272, 23.842], [4.911, 6.252, 21.835], [4.587, 3.695, 17.386], [5.582, 6.281, 18.92], [2.831, 4.567, 17.239], [2.074, 2.073, 14.407], [4.858, 4.622, 19.854], [8.602, 8.089, 21.799], [9.562, 1.023, 23.619], [7.346, 3.028, 20.114], [0.994, 0.977, 20.164], [6.15, 1.025, 22.872], [8.348, 2.773, 23.966], [3.206, 8.024, 23.803], [7.04, 6.278, 22.246], [1.004, 0.397, 14.276], [2.421, 4.696, 20.837], [1.877, 9.769, 23.845], [4.088, 8.027, 21.955], [7.04, 2.774, 22.247], [1.442, 2.948, 20.317], [8.346, 6.268, 23.962], [7.23, 6.271, 20.269], [1.662, 5.864, 18.375], [10.498, 4.264, 20.327], [1.594, 8.15, 19.656], [9.564, 4.524, 23.607], [7.116, 9.69, 20.204], [8.607, 4.67, 19.57], [3.202, 1.022, 23.793], [0.125, 2.766, 22.903], [6.943, 4.909, 18.058], [7.04, 9.776, 22.25], [8.505, 4.587, 21.859], [2.241, 6.913, 21.887], [8.345, 9.77, 23.972], [0.124, 6.271, 22.906], [0.124, 9.769, 22.915], [6.149, 8.025, 22.874], [0.837, 4.519, 24.679], [4.164, 4.444, 21.894], [4.193, 1.0, 22.016], [5.53, 2.861, 19.085], [10.062, 3.945, 16.034], [1.077, 6.126, 20.287], [1.426, 8.438, 16.295], [9.562, 8.024, 23.615], [0.728, 9.674, 20.695], [3.204, 4.525, 23.791], [4.053, 6.424, 17.692], [9.75, 9.392, 19.445], [2.526, 9.825, 21.92], [8.131, 4.198, 15.499], [4.583, 7.863, 19.869], [2.554, 7.754, 17.85], [5.009, 9.782, 21.469], [0.837, 1.024, 24.688], [8.295, 8.092, 19.657], [4.694, 1.07, 19.565], [1.692, 3.472, 15.892], [9.648, 6.532, 19.587], [1.876, 2.771, 23.84], [0.836, 8.018, 24.687], [3.634, 1.311, 15.71], [5.296, 9.661, 19.041], [9.559, 3.998, 17.907], [9.633, 9.416, 14.859], [2.657, 2.514, 21.95], [6.78, 7.936, 18.29], [9.91, 1.984, 15.61], [9.205, 0.712, 14.417], [6.46, 3.956, 16.217], [7.325, 7.898, 15.649], [0.721, 5.334, 12.332], [3.546, 9.409, 18.008], [5.288, 10.12, 14.448], [3.885, 5.393, 13.311], [1.85, 0.77, 17.52], [7.421, 7.728, 11.815], [1.732, 8.11, 10.81], [6.58, 2.288, 17.361], [2.238, 3.08, 18.577], [5.495, 5.431, 15.482], [5.496, 0.974, 15.775], [2.847, 5.94, 15.622], [1.075, 8.976, 14.582], [8.753, 1.154, 18.332], [5.808, 2.709, 14.955]]}, "structure_after_r2SCAN": {"cell_angstrom": [10.5, 10.5, 30.0], "elements": "O O Si O Si Si Si O O O O Si O O O O O O O Si O Si O Si O Si Si O O Si O Si O O O O O Si O O Si O Si Si O O Si O O O O Si Si O O O Si O Si O O O O O O O O Si O Si Si O O O O O Hf O O Hf Hf Hf O O Hf O O O O O Hf O O Hf Hf Hf Hf O O O O O Hf O Hf O O O Hf O O O O O O O Hf Hf Hf Hf Hf O Hf Hf O O O O O O Hf O O Hf O O O Hf O O Hf O O O O O Nb Nb Tl O O O O Tl O Tl O O O Nb O Nb Tl O", "tags": "10101110010010010110101010010010010000111011101000000100111001110110001011212111111121122221121212111121122121122222111111212111111121111221111111111111111111111111", "positions_angstrom": [[3.574, 1.495, 10.226], [4.858, 1.587, 7.78], [5.1, 7.018, 9.567], [4.294, 5.002, 6.858], [0.707, 3.848, 11.819], [3.435, 2.632, 11.405], [4.072, 5.969, 14.585], [9.667, 4.363, 6.263], [8.791, 8.791, 8.406], [2.115, 3.527, 11.113], [9.619, 6.216, 7.926], [8.195, 3.984, 6.884], [4.552, 6.249, 10.864], [8.882, 0.385, 5.312], [7.023, 5.058, 6.527], [10.059, 3.618, 10.687], [2.601, 3.229, 6.047], [3.278, 1.987, 12.877], [7.744, 2.496, 10.743], [2.325, 1.642, 6.148], [0.493, 7.661, 13.485], [7.65, 1.052, 6.157], [4.388, 7.535, 14.344], [9.894, 7.629, 8.662], [5.739, 10.403, 17.261], [5.708, 5.776, 7.115], [1.197, 8.036, 6.387], [8.824, 6.109, 13.086], [0.794, 8.129, 7.984], [0.125, 5.529, 6.832], [5.89, 8.388, 9.869], [8.999, 10.402, 8.412], [2.305, 1.253, 7.751], [2.68, 9.321, 13.635], [0.942, 1.291, 5.405], [7.701, 0.554, 7.709], [5.988, 5.991, 8.703], [3.509, 1.893, 8.658], [6.984, 10.396, 11.232], [8.952, 0.936, 12.553], [4.919, 5.082, 11.936], [0.524, 9.231, 5.534], [6.349, 8.916, 11.315], [4.259, 8.984, 13.647], [10.444, 5.589, 15.0], [8.339, 3.732, 8.48], [10.38, 6.142, 13.499], [3.242, 3.494, 8.667], [4.696, 9.592, 7.224], [5.389, 7.23, 6.454], [7.774, 2.646, 6.104], [4.857, 0.524, 6.522], [4.173, 8.086, 7.131], [8.035, 5.248, 10.635], [3.883, 7.493, 8.625], [3.593, 0.827, 5.539], [8.542, 3.794, 10.102], [5.002, 8.983, 12.221], [7.704, 6.152, 11.944], [1.544, 5.079, 7.492], [6.196, 0.616, 5.624], [0.614, 2.984, 13.197], [6.383, 5.401, 12.529], [10.107, 7.445, 10.222], [0.556, 6.672, 5.766], [9.193, 0.466, 9.92], [4.745, 3.603, 11.32], [10.387, 0.167, 5.892], [2.803, 8.039, 6.27], [2.924, 4.26, 7.262], [8.2, 0.972, 11.098], [10.269, 0.291, 7.502], [4.895, 2.876, 21.394], [8.356, 1.085, 21.839], [5.957, 4.65, 22.787], [7.376, 0.534, 15.021], [1.682, 6.397, 23.764], [4.75, 6.401, 21.76], [4.465, 3.957, 17.301], [5.425, 6.359, 18.676], [2.645, 4.665, 17.178], [2.011, 2.113, 14.38], [4.65, 4.806, 19.769], [8.431, 8.205, 21.715], [9.367, 1.148, 23.542], [7.116, 3.143, 20.057], [0.746, 1.092, 20.098], [5.955, 1.15, 22.794], [8.153, 2.898, 23.888], [3.012, 8.148, 23.725], [6.845, 6.402, 22.169], [0.879, 0.478, 14.377], [2.197, 4.776, 20.804], [1.682, 9.894, 23.768], [3.878, 8.136, 21.89], [6.846, 2.899, 22.169], [1.262, 3.042, 20.238], [8.151, 6.392, 23.884], [6.992, 6.392, 20.18], [1.602, 6.002, 18.398], [10.3, 4.349, 20.249], [1.338, 8.245, 19.752], [9.369, 4.648, 23.529], [6.912, 9.753, 20.146], [8.417, 4.771, 19.496], [3.008, 1.146, 23.715], [-0.07, 2.89, 22.826], [6.804, 4.96, 17.987], [6.845, 9.9, 22.172], [8.313, 4.717, 21.779], [2.108, 6.939, 21.851], [8.151, 9.894, 23.895], [-0.07, 6.396, 22.828], [-0.071, 9.894, 22.837], [5.955, 8.15, 22.796], [0.642, 4.643, 24.602], [3.963, 4.618, 21.816], [3.998, 1.134, 21.93], [5.298, 3.024, 19.023], [9.907, 3.954, 15.998], [0.866, 6.208, 20.255], [1.57, 8.445, 16.296], [9.367, 8.148, 23.538], [0.446, 9.814, 20.665], [3.01, 4.65, 23.714], [3.907, 6.654, 17.435], [9.543, 9.491, 19.335], [2.304, 9.931, 21.848], [7.997, 4.286, 15.454], [4.242, 7.925, 19.684], [2.534, 7.953, 18.072], [4.794, 9.882, 21.386], [0.642, 1.148, 24.611], [8.1, 8.179, 19.554], [4.553, 1.224, 19.6], [1.475, 3.382, 15.969], [9.444, 6.613, 19.499], [1.681, 2.895, 23.762], [0.641, 8.142, 24.609], [3.549, 1.41, 15.727], [5.063, 9.821, 19.033], [9.418, 4.053, 17.87], [9.605, 9.397, 14.97], [2.43, 2.586, 21.872], [6.62, 7.997, 18.177], [9.584, 2.019, 15.574], [9.075, 0.649, 14.432], [6.317, 3.999, 16.102], [7.119, 8.005, 15.467], [0.717, 5.394, 12.334], [3.233, 9.775, 18.167], [5.07, 10.007, 14.578], [3.884, 5.216, 13.163], [1.502, 0.922, 17.462], [7.355, 7.748, 11.841], [1.74, 7.925, 10.861], [6.304, 2.352, 17.312], [2.242, 3.128, 18.588], [5.45, 5.497, 15.32], [5.375, 0.985, 15.754], [2.764, 5.593, 15.396], [1.047, 9.03, 14.645], [8.501, 1.237, 18.294], [5.751, 2.696, 14.87]]}, "run_times": ["melt and quench of 2 cells with the learned potential PET-MAD, 64 runs (164 atoms): 2,164 to 11,485 s each on 4 vCPUs (AMD EPYC, Intel Xeon).", "r²SCAN relaxation, 126 runs (164 atoms): 118 to 1,470 s each on 16 vCPUs (AMD EPYC, Intel Xeon).", "HSE06 single point, 4 runs (164 atoms): 446 to 1,003 s each on 16 vCPUs (AMD EPYC, Intel Xeon)."]}